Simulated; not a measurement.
{"formula": "Sr8Mn2FeN8", "space_group": "C2/m", "property": "orbital make-up of the electronic states", "method": {"name": "r²SCAN, with Löwdin's projections of the states", "program": "our DFT code", "known_error": "In our tests on 61 crystals, our DFT code and VASP agreed within 0.05 eV on a centre and 1 point on a share nine times in ten, but another choice of orbitals often changes a share by 10 to 60% of itself, and typically moves a centre by 0.1 eV, or by 0.3 for an early metal's d and 0.7 for a metal's p."}, "notes": ["Our DFT code projects the states on free atoms' orbitals, made orthogonal by Löwdin's method, and our own script averages over energy, so counts and shares are approximate.", "A shell's centre is the mean energy of the middle 80% of its filled states, over all its element's atoms, and its marks are the means around their 10% and 90% points. Its count includes its share of the bonds, so a formally empty shell has one too.", "What a shell has below the lowest energy that is counted, as in the 2s bands of N, O and F, is left out, so its count can be short.", "Energies are from the Fermi level, and states are counted down to −12 eV. A shell may have gaps between its marks, so its centre is a mean and needn't be a level. Weight in a distant band can pull a mark far out, and the centre too.", "Densities of states are of both spins, and are converged to about 5%, except beside narrow peaks and in dips. Those at the Fermi level are averaged over about 0.1 eV, so beside a steep edge they take in its tail.", "The rest of the states lies in shells that aren't named, such as most elements' outer s, or in no orbital, as between the atoms. Most metals' empty p shells aren't projected on, so their neighbours' counts and shares take in part of that weight.", "The empty d shell of Sr is projected on for the shares, and not for the counts.", "The d shell of Sr is wide enough to take in part of the neighbours' states, so its weight at the Fermi level can be too high.", "The remaining notes are on the crystal's structure and ground state.", "r²SCAN can give a metal moments that are too large, or that the real one lacks, and can choose the wrong order."], "caution": "The crystal's structure or ground state is in some doubt; see the notes after the results.", "structure": {"cell": {"a": 18.745, "b": 5.308, "c": 7.527, "beta": 106.21}, "sites": [["Sr", "4i", 0.0964, 0, 0.4667], ["Sr", "4i", 0.1667, 0, 0.9667], ["Sr", "4i", 0.3008, 0, 0.6929], ["Sr", "4i", 0.472, 0, 0.2446], ["Mn", "4i", 0.3122, 0, 0.2929], ["Fe", "2a", 0, 0, 0], ["N", "4i", 0.0251, 0, 0.7825], ["N", "4i", 0.2247, 0, 0.3289], ["N", "4i", 0.3225, 0, 0.075], ["N", "4i", 0.3923, 0, 0.4864]], "relaxed_in": "r²SCAN", "starting_structure": "a calculated one from the Materials Project"}, "values": {"filled_shells": {"Mn 3d": {"electrons_per_atom": 5.3, "centre_eV": -3.1, "lower_mark_eV": -4.8, "upper_mark_eV": -0.5}, "Fe 3d": {"electrons_per_atom": 6.4, "centre_eV": -2.66, "lower_mark_eV": -4.4, "upper_mark_eV": -0.7}, "N 2p": {"electrons_per_atom": 4.5, "centre_eV": -3.11, "lower_mark_eV": -4.5, "upper_mark_eV": -1.6}}, "states_at_the_fermi_level_per_eV_per_atom": 0.21, "mean_states_per_eV_per_atom_in_ranges_from_the_fermi_level": {"−1.5 to 0 eV": 0.3, "−0.3 to 0 eV": 0.32, "0 to 0.3 eV": 0.18, "0 to 1.5 eV": 0.3}, "shares_at_the_fermi_level_percent": {"Mn 3d": 44, "N 2p": 42, "Sr 4d": 10, "Fe 3d": 1, "the rest": 3}, "states_at_the_fermi_level_per_eV_per_atom_of_its_element": {"Sr 4d": 0.049, "Mn 3d": 0.88, "Fe 3d": 0.051, "N 2p": 0.21}}, "ground_state": {"method": "r²SCAN", "program": "our DFT code", "energy_above_hull_meV_per_atom": 0, "magnetic_order": "ferrimagnetic", "kind_of_order_is_decided_in_this_method": false}, "notes_on_the_results": {"notes": ["Within 1.5 eV of the Fermi level the density of states, per eV and atom and averaged over about 0.1 eV, is highest (0.69) at the upper end of that range. Within 1.5 eV of the Fermi level it is lowest (0.12) at −1.00 eV.", "The remaining notes are on the crystal's structure and ground state.", "The magnetic order is undecided, since the lowest states are too close to rank with confidence.", "Without a U, r²SCAN may turn an insulating nitride with moments into a metal: in our tests HSE06 opened a gap of over 0.3 eV in 12 of 40 such metals."]}, "run_times": {"this_property": ["Our DFT code, r²SCAN single point with density of states, 2 runs (19 atoms, 245 k-points, 1,521-point k-mesh for the density of states, spin-polarised): 3.7 min each on 16 vCPUs (AMD EPYC).", "Of these, the runs added for the analysis of the shells (methods run: r²SCAN) used 59 vCPU-minutes.", "Of these, the runs added for the analysis of the Fermi level (methods run: r²SCAN) used 59 vCPU-minutes.", "A calculation may also rest on runs that weren't added for it."]}}